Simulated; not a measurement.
{"property": "how strain changes a point defect's energies", "host": "bcc Mo", "formula": "Mo", "defect": "a vacancy of Mo", "symbol": "v_Mo", "method": "Plane-wave PAW DFT, in a supercell of 128 sites with 6×6×6 k-points, Methfessel–Paxton smearing of 0.2 eV and the defect's own symmetry, at 0 K and without vibrations, dispersion or spin–orbit coupling. It started on that site and was rattled and relaxed, and no other site was searched. PBEsol relaxed the atoms to 0.005 eV/Å without strain, and to 0.01 at each strain of the series. r²SCAN and RPBE each moved the atoms again, without strain. Each method has its own lattice and elastic constants, and its cutoff's middle is 390 eV in PBEsol, 450 eV in r²SCAN and 390 eV in RPBE. Each relaxed cell was searched for lower electronic states of that symmetry. A strained one starts from the unstrained structure and magnetic order, so another form may come lower under strain. Dipoles come from the stress less the perfect supercell's, averaged over the defect's own symmetry.", "known_error": "On about 4×4×4 k-points the main method (PBEsol, or RPBE in Fe, Co and Ni) missed 63 measured volumes of solutes and vacancies in elemental metals by just over 25% of their mean size on average, with every clear sign right, which narrowly fails a mark that was set beforehand. It was worst in iron and for both vacancies that were checked, whose contractions came out about twice the measured ones. No compound was checked. The series' departures from straight lines depend on the k-mesh, and are unsure.", "definitions": "Strain and stress are positive in tension. The conventional cell's a lies along x and its b in the plane of x and y, and tensors are listed as xx, yy, zz, yz, xz and xy. The elastic dipole is minus the formation energy's slope in the strain, with the atoms' chemical potentials fixed. The relaxation volume is that energy's slope in the pressure, where 1 Å³ is 6.24 meV/GPa. It's the crystal's change of volume at a fixed number of sites. An atom's listed neighbours are only its nearest, and may leave out bonds that are over about a tenth longer. So these volumes and the series leave out the new site that a vacancy's atom may take elsewhere, which its formation volume and enthalpy would include. Under biaxial strain the crystal is a film on the named plane with a free face, and under uniaxial stress a bar along the named direction with free sides, both by linear elasticity.", "notes": [], "host_crystal": {"space_group": "Im-3m", "a_b_c_Å": {"PBEsol": [3.13, 3.13, 3.13], "r²SCAN": [3.151, 3.151, 3.151], "RPBE": [3.175, 3.175, 3.175]}, "volume_per_atom_Å3": {"PBEsol": 15.33, "r²SCAN": 15.64, "RPBE": 16.0}, "bulk_modulus_GPa": {"PBEsol": 280, "r²SCAN": 272, "RPBE": 249}, "elastic_constants_in_PBEsol_GPa": {"C11": 498, "C12": 171, "C44": 106}}, "structure_in_PBEsol": {"point_group_within_0.04_Å": "m-3m", "in_words": "A site of Mo, which in the perfect crystal has 8 neighbours at a mean 2.71 Å, is empty, with 8 Mo at 2.69 Å from its middle.", "nearest_atoms_Å": ["Mo 1.55 1.55 -1.55", "Mo -1.55 -1.55 1.55", "Mo -1.55 -1.55 -1.55", "Mo -1.55 1.55 -1.55", "Mo 1.55 1.55 1.55", "Mo 1.55 -1.55 -1.55", "Mo 1.55 -1.55 1.55", "Mo -1.55 1.55 1.55"]}, "elastic_dipole_eV": {"PBEsol": [-10.4, -10.4, -10.4, 0.0, 0.0, 0.0], "r²SCAN": [-10.1, -10.1, -10.1, 0.0, 0.0, 0.0], "RPBE": [-9.2, -9.2, -9.2, 0.0, 0.0, 0.0]}, "relaxation_volume_Å3": {"PBEsol": -5.9, "r²SCAN": -6.0, "RPBE": -5.9}, "slopes_of_the_formation_energy": {"meV_per_%_of_biaxial_strain": {"(1 1 0)": {"PBEsol": 114, "r²SCAN": 113, "RPBE": 102}}, "meV_per_%_of_strain_under_uniaxial_stress": {"[1 0 0]": {"PBEsol": 51, "r²SCAN": 52, "RPBE": 46}}}, "agreement_of_the_methods": "Each of the defect's volumes and slopes has 3 methods. Of the 3 that aren't close to zero, they agree on every sign, and their range is a median 10% of the largest size.", "series_in_PBEsol": {"hydrostatic_pressure": {"volume_change_%": [-1.5, 0.0, 1.5], "pressure_GPa": [4.34, 0.0, -4.06], "defect": {"change_in_formation_energy_meV": [-165, 0, 147], "mean_distance_from_an_empty_site_of_Mo_to_its_neighbours_Å": [2.672, 2.69, 2.707]}}, "biaxial_strain_on_(1 1 0)": {"strain_%": [-2.0, -1.0, 0.0, 1.0, 2.0], "stress_GPa": [-10.17, -4.84, 0.0, 4.36, 8.28], "volume_change_per_unit_strain": 1.09, "defect": {"change_in_formation_energy_meV": [-299, -130, 0, 98, 164], "mean_distance_from_an_empty_site_of_Mo_to_its_neighbours_Å": [2.662, 2.676, 2.69, 2.702, 2.715]}}, "uniaxial_stress_along_[1 0 0]": {"strain_%": [-1.0, 0.0, 1.0], "stress_GPa": [-4.2, 0.0, 4.0], "volume_change_per_unit_strain": 0.49, "defect": {"change_in_formation_energy_meV": [-59, 0, 43], "mean_distance_from_an_empty_site_of_Mo_to_its_neighbours_Å": [2.684, 2.69, 2.695]}}}, "run_times": ["PBEsol relaxation, in the DFT code (127 atoms): 41 s on 32 vCPUs (AMD EPYC).", "PBEsol relaxation and search for lower states of the perfect supercell, in the DFT code (128 atoms): 113 s on 32 vCPUs (AMD EPYC).", "PBEsol relaxation and search for lower states, in the DFT code (127 atoms): 859 s on 32 vCPUs (Intel Xeon).", "PBEsol relaxations and searches for lower states under strain of the perfect supercell, in the DFT code, 3 runs (128 atoms): 189 to 1,262 s each on 32 vCPUs (AMD EPYC).", "PBEsol relaxations and searches for lower states under strain, in the DFT code, 3 runs (127 atoms): 793 to 2,195 s each on 32 vCPUs (AMD EPYC).", "r²SCAN relaxation and search for lower states of the perfect supercell, in the DFT code (128 atoms): 97 s on 32 vCPUs (AMD EPYC).", "r²SCAN relaxation and search for lower states, in the DFT code (127 atoms): 445 s on 32 vCPUs (AMD EPYC).", "RPBE relaxation and search for lower states of the perfect supercell, in the DFT code (128 atoms): 63 s on 32 vCPUs (AMD EPYC).", "RPBE relaxation and search for lower states, in the DFT code (127 atoms): 217 s on 32 vCPUs (AMD EPYC)."]}